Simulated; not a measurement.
{"formula": "HgInIBr4", "space_group": "C2/m", "property": "Bader charges", "method": {"name": "r²SCAN+rVV10, with Bader's analysis of the density", "program": "our DFT code", "known_error": "In our tests on over 100 crystals, our DFT code's and VASP's mean charges of an element differed by 0.01 e in the median, and by about 0.3 e at most, in perchlorates, where our DFT code's match a calculation with all the electrons."}, "notes": ["Sites are numbered by element in the order of the structure's list, and are given only where an element's atoms differ by 0.05 e or more.", "A Bader charge is not an oxidation state: in a salt it's usually smaller, and in an alloy it also counts how the atoms share the space.", "Our own script averages the atoms' charges, and gives any maximum of the density on a bond between two like atoms of a non-metal or metalloid to those atoms.", "The values leave out spin–orbit coupling.", "The remaining notes are on the crystal's structure and ground state.", "The gap of a halide in r²SCAN+rVV10 is typically 25 to 35% too narrow, by our tests.", "With spin–orbit coupling a gap in r²SCAN+rVV10 is usually too narrow, so it needn't be nearer the real one than the gap without."], "caution": "The crystal's structure or ground state is in some doubt; see the notes after the results.", "structure": {"cell": {"a": 15.865, "b": 7.534, "c": 10.282, "beta": 106.72}, "sites": [["Hg", "4i", 0.1082, 0, 0.1352], ["In", "4i", 0.2974, 0, 0.673], ["I", "4i", 0.0535, 0, 0.8307], ["Br", "4i", 0.1642, 0, 0.4722], ["Br", "4i", 0.4496, 0, 0.6619], ["Br", "8j", 0.2355, 0.2495, 0.1748]], "relaxed_in": "r²SCAN+rVV10", "starting_structure": "a calculated one from the Alexandria database"}, "values": {"mean_charges_e": {"Hg": 0.6, "In": 1.45, "I": -0.14, "Br": -0.48}, "charges_of_unlike_sites_e": {"Br1": -0.53, "Br2": -0.48, "Br3": -0.45}, "mean_basin_volumes_Å3": {"Hg": 25.4, "In": 19.0, "I": 47.4, "Br": 40.1}}, "ground_state": {"method": "r²SCAN+rVV10", "program": "our DFT code", "energy_above_hull_meV_per_atom": 104, "magnetic_order": "none"}, "notes_on_the_results": {"notes": ["The basins leave out 14% of the cell, where the density is under 0.001 electrons per bohr³.", "The remaining notes are on the crystal's structure and ground state.", "The crystal's relaxation moved far from the starting structure."]}, "run_times": {"this_property": ["Our DFT code, r²SCAN+rVV10 single point with Bader charges (14 atoms, 72 k-points): 24 s on 16 vCPUs (Intel Xeon)."]}}